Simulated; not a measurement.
{"material": "amorphous SiO₂/largely crystalline HfO₂ with an oxide layer of 50% Gd and 50% Ta", "family": "dipole layers between amorphous silica and largely crystalline hafnia", "design": {"dopant": "Gd", "codopant": "Ta", "share": 50}, "added_cations_1e14_per_cm2": {"Gd": 3.63, "Ta": 3.63}, "method": "Learned potentials made this structure. NEP89 quenched the two films, and PET-MAD relaxed them, and then, with every mass set to 25 u, melted the middle of the stack at 5000 K, held it at 3200 K for 4.5 ps, cooled it to 1400 K in 9 ps and then to 100 K, and relaxed it. r²SCAN in VASP at 420 eV (PAW, Γ point, dipole correction) then relaxed it for up to 12 steps, towards 0.12 eV/Å. Atoms tagged 0 stayed where the potentials put them, and those tagged 2 moved as one body. A threshold shift is the vacuum step of a blank, which is the same stack with a layer of HfO₂, less this stack's. The learned potential is poor for open 4f shells, so it melted Y in place of Gd, and only the DFT relaxation tells the two apart. There Gd is trivalent, with its 4f electrons held in the core, so their levels are left out of the gap. Our DFT code has no PAW file of Eu, Gd or Yb with 4f in the core, so VASP calculated these cells. The undoped ones are our DFT code's.", "check_against_measurements": "This method missed its check: for six elements, differences between mean shifts were 0.32 V off, where 0.25 was allowed and predicting no change gives 0.44. That supports a large change's direction, and not its size. The other quantities are unchecked. Measured with Gd alone, in other stacks: about −0.35 V from a cap of unknown dose, though +0.11 V without the gate's silicon overlayer (Caraveo-Frescas et al., Applied Physics Letters, 2012).", "limits": "There is no silicon channel, gate metal or fixed charge, and the layer was put at the interface by hand. The potentials have no explicit long-range electrostatics. PET-MAD's energies favour large dipoles more than r²SCAN's do, so it probably exaggerates differences between layers. The slab's free faces can set its gap. The melt's height is fixed by an assumed volume for each oxide, which the added thickness mostly repeats.", "note": "This is one small glass. Its step scatters from glass to glass by 0.6 to 1.2 V, depending on the layer, so only the mean of many is a prediction. A state's shares are of its weight inside VASP's PAW spheres, and another division would give other shares.", "zero_of_the_shifts": "The blank only adds HfO₂ to HfO₂, which should shift nothing, yet its vacuum step lies 0.26 ± 0.05 V from that of the stack with no layer, for an unknown cause. So the zero of these shifts is unsure by about that much, and those from the blank were mostly more negative than the measured ones. This layer's mean shift is negative from the blank and positive from the stack with no layer, so the calculation doesn't show which way it moves a threshold.", "threshold_shift_of_all_cells_V": {"mean": -0.164, "standard_error": 0.07, "cells": 128, "mean_from_the_stack_with_no_layer": 0.1}, "r2SCAN": {"vacuum_step_hafnia_less_silica_eV": -1.645, "slab_gap_eV": 3.309, "highest_filled_state_shares": {"O": 0.96, "Si": 0.0, "Hf": 0.0, "Ta": 0.0, "Gd": 0.03}, "lowest_empty_state_shares": {"O": 0.1, "Si": 0.0, "Hf": 0.08, "Ta": 0.79, "Gd": 0.03}, "threshold_shift_V": 0.057, "largest_force_left_eV_per_angstrom": 0.242, "dopants": {"Gd": {"effective_coordination_number": 4.61, "oxygen_bond_angstrom": 2.251, "share_of_its_oxygens_on_Si": 0.39, "share_of_its_oxygens_on_Hf": 0.67}, "Ta": {"effective_coordination_number": 5.54, "oxygen_bond_angstrom": 1.982, "share_of_its_oxygens_on_Si": 0.05, "share_of_its_oxygens_on_Hf": 0.84}}, "Si_O_Si_bridges": 43, "oxygens_on_one_Si": 10, "O_O_bonds": 0}, "structure_from_the_learned_potentials": {"cell_angstrom": [10.5, 10.5, 29.0], "elements": "O Si O O Si O O O O O O O Si Si O O Si Si O O Si O O O O O O Si Si O Si Si O Si Si Si O Si O O O Si Si O O O O O Si Si O O Si Si O O O O O O Si O O O O Si O O O O Si O O O O Hf O O Hf O O O O O O O Hf O O O O O O Hf O O O O Hf O O O Hf Hf O O Hf Hf O O O O O O O O Hf O Hf O Hf Hf O Hf O Hf O Hf O Hf Hf O Hf O O Hf O Hf Hf O O Hf O Hf O O O Ta O O Ta O Gd O O O Gd O O O Ta Gd Gd O O O Ta O", "tags": "111010100010011100000100100111111011000101011111000100100001010010110010122222112211112221212122112212111122211111121222122221212111212122211211111111111111111111111111", "positions_angstrom": [[1.99, 5.178, 10.005], [0.326, 8.974, 10.675], [10.049, 10.441, 10.868], [10.174, 3.996, 5.04], [5.968, 1.464, 11.626], [6.128, 1.006, 5.518], [5.679, 1.548, 10.016], [4.032, 7.667, 8.142], [0.287, 7.834, 7.356], [8.171, 8.088, 7.706], [5.181, 0.169, 12.232], [9.475, 1.37, 5.432], [5.433, 10.312, 6.413], [3.211, 4.211, 9.408], [9.817, 8.273, 9.643], [7.645, 9.378, 10.766], [9.619, 8.668, 8.106], [2.504, 10.096, 6.674], [2.319, 4.42, 5.419], [2.261, 8.677, 5.872], [0.765, 8.012, 5.812], [7.024, 7.01, 9.855], [1.303, 0.606, 6.301], [10.314, 9.224, 5.201], [8.257, 7.311, 12.309], [5.412, 8.695, 6.095], [7.575, 3.194, 5.342], [8.275, 5.763, 16.87], [4.604, 9.193, 11.911], [4.445, 4.388, 10.489], [7.176, 7.899, 11.212], [8.43, 0.299, 10.716], [10.178, 4.006, 9.58], [4.936, 7.294, 6.838], [4.587, 4.227, 12.187], [1.078, 3.798, 10.368], [6.409, 2.52, 7.645], [6.594, 1.3, 8.706], [6.242, 6.45, 7.285], [2.273, 2.856, 9.674], [8.523, 5.543, 8.264], [9.646, 7.386, 13.128], [10.264, 0.127, 6.085], [8.098, 1.018, 9.285], [0.634, 3.364, 11.818], [0.298, 8.179, 12.114], [5.513, 5.271, 13.052], [5.795, 8.08, 12.071], [9.132, 2.937, 5.749], [0.816, 5.0, 5.673], [6.099, 10.469, 7.896], [1.824, 8.578, 10.182], [6.217, 2.586, 6.019], [9.75, 4.507, 8.138], [9.06, 6.285, 18.22], [9.269, 3.171, 7.353], [0.504, 5.069, 7.271], [4.152, 6.164, 5.961], [0.719, 6.55, 5.108], [4.252, 9.114, 10.321], [3.755, 4.588, 6.192], [3.142, 4.257, 12.891], [2.544, 9.824, 8.266], [3.454, 4.271, 7.755], [8.655, 4.357, 16.2], [7.463, 6.754, 8.278], [5.41, 2.783, 12.336], [7.61, 1.219, 11.81], [3.888, 0.28, 6.272], [4.923, 3.544, 5.693], [3.18, 8.691, 9.204], [9.679, 10.195, 7.548], [1.577, 0.751, 20.061], [2.863, 2.427, 21.94], [0.137, 2.419, 22.134], [4.267, 7.669, 22.43], [2.895, 0.67, 23.891], [8.147, 0.671, 23.891], [8.786, 2.322, 16.425], [4.091, 7.811, 20.276], [0.131, 5.916, 22.139], [8.141, 4.17, 23.905], [3.126, 7.31, 17.806], [4.785, 4.014, 16.169], [10.403, 6.053, 13.517], [1.885, 2.126, 17.882], [9.514, 4.166, 22.43], [2.891, 4.168, 23.9], [0.456, 0.664, 23.949], [9.514, 2.284, 18.277], [2.854, 5.913, 21.942], [6.695, 4.069, 19.923], [8.104, 5.913, 21.944], [7.883, 5.776, 19.886], [8.114, 2.429, 21.944], [0.138, 9.414, 22.131], [4.075, 0.65, 20.337], [6.881, 0.694, 19.578], [1.605, 2.418, 23.522], [8.144, 7.667, 23.895], [1.593, 7.708, 20.227], [5.702, 7.673, 23.96], [5.386, 7.745, 18.344], [0.21, 0.595, 18.62], [7.962, 6.894, 15.761], [9.177, 4.208, 20.305], [4.267, 4.17, 22.429], [6.856, 2.422, 23.527], [5.383, 9.418, 22.138], [0.894, 0.182, 13.339], [4.386, 2.316, 18.165], [2.413, 2.204, 15.092], [9.374, 7.615, 20.306], [3.749, 4.07, 20.283], [1.794, 4.576, 15.864], [0.452, 7.667, 23.954], [5.404, 4.133, 18.322], [5.707, 0.67, 23.952], [9.519, 7.665, 22.427], [5.7, 4.17, 23.958], [7.89, 9.445, 19.761], [4.273, 0.672, 22.426], [2.892, 7.666, 23.897], [6.851, 5.919, 23.53], [5.388, 2.422, 22.137], [8.056, 2.462, 19.757], [5.38, 5.921, 22.143], [2.867, 9.447, 19.833], [2.861, 9.417, 21.941], [2.978, 6.028, 19.744], [1.547, 8.76, 13.816], [1.344, 9.343, 18.425], [1.604, 9.414, 23.522], [9.349, 0.635, 20.24], [8.113, 9.417, 21.942], [2.996, 2.199, 19.771], [0.45, 4.165, 23.956], [9.524, 0.666, 22.424], [6.854, 9.418, 23.524], [4.337, 9.556, 18.292], [7.636, 0.674, 16.189], [1.6, 5.914, 23.526], [6.879, 9.234, 17.816], [6.005, 0.703, 17.533], [4.801, 0.472, 16.048], [1.122, 5.906, 18.663], [10.146, 2.493, 14.824], [0.225, 7.658, 18.891], [10.236, 0.537, 16.464], [1.833, 9.859, 15.488], [0.919, 1.051, 14.952], [6.807, 5.542, 17.612], [8.672, 9.084, 16.237], [9.409, 9.302, 18.37], [6.869, 7.641, 19.818], [5.225, 7.506, 16.273], [1.135, 4.252, 13.613], [3.349, 8.888, 12.927], [6.989, 2.635, 17.781], [3.084, 4.665, 17.942], [1.896, 6.331, 16.733], [5.852, 5.791, 15.056], [3.763, 9.158, 16.148], [0.353, 7.428, 16.861], [4.922, 5.922, 19.076], [9.824, 8.501, 14.33], [3.047, 3.208, 16.654], [2.366, 7.293, 15.127]]}, "structure_after_r2SCAN": {"cell_angstrom": [10.5, 10.5, 29.0], "elements": "O Si O O Si O O O O O O O Si Si O O Si Si O O Si O O O O O O Si Si O Si Si O Si Si Si O Si O O O Si Si O O O O O Si Si O O Si Si O O O O O O Si O O O O Si O O O O Si O O O O Hf O O Hf O O O O O O O Hf O O O O O O Hf O O O O Hf O O O Hf Hf O O Hf Hf O O O O O O O O Hf O Hf O Hf Hf O Hf O Hf O Hf O Hf Hf O Hf O O Hf O Hf Hf O O Hf O Hf O O O Ta O O Ta O Gd O O O Gd O O O Ta Gd Gd O O O Ta O", "tags": "111010100010011100000100100111111011000101011111000100100001010010110010122222112211112221212122112212111122211111121222122221212111212122211211111111111111111111111111", "positions_angstrom": [[2.021, 5.052, 10.049], [0.411, 8.986, 10.648], [10.11, 10.438, 10.84], [10.174, 3.996, 5.04], [6.051, 1.423, 11.628], [6.128, 1.006, 5.518], [5.705, 1.507, 10.034], [4.032, 7.667, 8.142], [0.287, 7.834, 7.356], [8.171, 8.088, 7.706], [5.273, 0.131, 12.251], [9.475, 1.37, 5.432], [5.433, 10.312, 6.413], [3.225, 4.121, 9.369], [9.886, 8.28, 9.627], [7.754, 9.332, 10.758], [9.619, 8.668, 8.106], [2.504, 10.096, 6.674], [2.319, 4.42, 5.419], [2.261, 8.677, 5.872], [0.765, 8.012, 5.812], [7.049, 6.978, 9.854], [1.303, 0.606, 6.301], [10.314, 9.224, 5.201], [8.361, 7.18, 12.272], [5.412, 8.695, 6.095], [7.575, 3.194, 5.342], [8.797, 5.554, 16.437], [4.752, 9.149, 11.87], [4.523, 4.267, 10.354], [7.298, 7.849, 11.193], [8.495, 0.278, 10.683], [10.182, 3.982, 9.574], [4.936, 7.294, 6.838], [4.706, 4.177, 12.032], [1.091, 3.665, 10.299], [6.409, 2.52, 7.645], [6.594, 1.3, 8.706], [6.242, 6.45, 7.285], [2.28, 2.76, 9.556], [8.523, 5.543, 8.264], [9.79, 7.299, 13.015], [10.264, 0.127, 6.085], [8.107, 1.004, 9.272], [0.685, 3.14, 11.728], [0.384, 8.009, 11.95], [5.671, 5.29, 12.725], [5.955, 8.066, 12.081], [9.132, 2.937, 5.749], [0.816, 5.0, 5.673], [6.099, 10.469, 7.896], [1.927, 8.601, 10.202], [6.217, 2.586, 6.019], [9.75, 4.507, 8.138], [9.519, 6.135, 17.806], [9.269, 3.171, 7.353], [0.504, 5.069, 7.271], [4.152, 6.164, 5.961], [0.719, 6.55, 5.108], [4.359, 9.105, 10.296], [3.755, 4.588, 6.192], [3.277, 4.19, 12.75], [2.544, 9.824, 8.266], [3.454, 4.271, 7.755], [9.32, 4.156, 15.836], [7.463, 6.754, 8.278], [5.523, 2.757, 12.317], [7.688, 1.173, 11.805], [3.888, 0.28, 6.272], [4.923, 3.544, 5.693], [3.239, 8.714, 9.197], [9.679, 10.195, 7.548], [2.099, 0.566, 19.664], [3.408, 2.258, 21.524], [0.682, 2.249, 21.719], [4.812, 7.499, 22.014], [3.44, 0.501, 23.475], [8.692, 0.501, 23.475], [9.25, 2.117, 16.073], [4.62, 7.668, 19.869], [0.676, 5.746, 21.723], [8.686, 4.0, 23.49], [3.662, 7.077, 17.443], [5.291, 3.797, 15.754], [10.708, 6.062, 13.438], [2.432, 1.909, 17.528], [10.059, 3.996, 22.014], [3.436, 3.998, 23.484], [1.002, 0.494, 23.534], [10.005, 2.099, 17.913], [3.4, 5.744, 21.527], [7.218, 3.932, 19.496], [8.65, 5.744, 21.529], [8.386, 5.628, 19.495], [8.659, 2.26, 21.528], [0.683, 9.244, 21.715], [4.595, 0.474, 19.936], [7.401, 0.574, 19.227], [2.15, 2.249, 23.106], [8.689, 7.497, 23.48], [2.139, 7.516, 19.813], [6.248, 7.504, 23.544], [5.82, 7.652, 17.986], [0.698, 0.421, 18.25], [8.443, 6.659, 15.305], [9.694, 4.054, 19.904], [4.812, 4.0, 22.014], [7.401, 2.252, 23.111], [5.929, 9.248, 21.722], [1.288, -0.201, 12.986], [4.93, 2.154, 17.849], [2.853, 1.831, 14.731], [9.895, 7.416, 19.914], [4.288, 3.91, 19.892], [2.258, 4.196, 15.602], [0.998, 7.497, 23.539], [5.901, 4.0, 17.892], [6.252, 0.5, 23.536], [10.064, 7.495, 22.011], [6.245, 4.0, 23.543], [8.38, 9.299, 19.402], [4.818, 0.502, 22.01], [3.437, 7.497, 23.481], [7.396, 5.749, 23.114], [5.933, 2.253, 21.721], [8.563, 2.333, 19.367], [5.926, 5.752, 21.728], [3.336, 9.277, 19.424], [3.407, 9.247, 21.526], [3.533, 5.838, 19.346], [1.766, 8.311, 13.666], [1.793, 9.158, 18.053], [2.149, 9.244, 23.106], [9.872, 0.457, 19.859], [8.659, 9.247, 21.527], [3.523, 2.025, 19.392], [0.995, 3.996, 23.54], [10.069, 0.496, 22.009], [7.399, 9.249, 23.108], [4.725, 9.418, 17.856], [8.01, 0.525, 15.848], [2.145, 5.744, 23.11], [7.269, 9.152, 17.53], [6.433, 0.614, 17.221], [5.139, 0.539, 15.761], [1.656, 5.664, 18.343], [10.553, 2.209, 14.441], [0.739, 7.455, 18.482], [10.638, 0.371, 16.134], [2.112, 9.511, 15.21], [1.315, 0.749, 14.546], [7.311, 5.281, 17.095], [8.974, 8.978, 15.963], [9.868, 9.13, 18.014], [7.392, 7.478, 19.394], [5.735, 7.475, 15.904], [1.269, 4.116, 13.482], [3.609, 8.731, 12.946], [7.492, 2.481, 17.401], [3.667, 4.452, 17.531], [2.458, 5.983, 16.438], [6.262, 5.69, 14.711], [4.242, 9.093, 15.602], [0.91, 7.132, 16.503], [5.484, 5.782, 18.668], [10.069, 8.471, 14.131], [3.601, 2.867, 16.223], [2.843, 6.895, 14.784]]}, "run_times": ["melt and quench of 2 cells with the learned potential PET-MAD, 64 runs (168 atoms): 2,312 to 5,656 s each on 4 vCPUs (AMD EPYC, Intel Xeon).", "r²SCAN relaxation in VASP, 128 runs (168 atoms): 1,260 to 5,704 s each on 16 vCPUs (AMD EPYC, Intel Xeon).", "HSE06 single point in VASP, 4 runs (168 atoms): 2,047 to 4,325 s each on 16 vCPUs (AMD EPYC)."]}